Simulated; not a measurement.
{"reaction": "Ta(OEt)5 + NH3 → Ta(NH2)(OEt)4 + EtOH", "what": "Exchange of OEt in pentaethoxotantalum with NH3, in the gas", "ligands": {"OEt": "ethoxo", "NH2": "amido"}, "about": "Each species is calculated as one uncharged molecule in vacuum, in its lowest form found, whatever its form in a real solid, liquid or vapour. Molecules are chosen to fill series, and some have never been made.", "series": ["Exchange of X in TaX5 with NH3, in the gas", "Exchange of OEt in Ta(OEt)5 with a co-reactant, in the gas"], "method": {"program": "The DFT code, in Gaussian basis sets, with all electrons and scalar relativity (X2C).", "structures": "Shapes, conformers and spins were searched with the learned potential OrbMol-v2. The lowest few of each spin were then relaxed in PBE0-D3(BJ), which also gave the harmonic vibrations. That used x2c-TZVPPall on C and H, and the energies' basis on other atoms.", "energies": "Single points on those structures, each with a search for lower electronic states, in x2c-TZVPPall (quadruple zeta from K on) with added diffuse functions, and with no counterpoise correction. Open shells are unrestricted, and so is a singlet where that lowers it. Each species has the spin that is lowest in ωB97M-V, which is the main method. ωB97M(2) is a double hybrid.", "CCSD(T)": "On restricted Hartree–Fock orbitals, in x2c-TZVPPall, plus MP2's change on going to x2c-QZVPPall with added diffuse functions. Hf to Hg instead have cc-pwCVTZ-PP and cc-pwCVQZ-PP, with core potentials. The valence is correlated, with any shells just under it, and the rest is frozen. It isn't extrapolated to a complete basis.", "thermal_terms": "An ideal gas at 1 bar, of rigid rotors with PBE0-D3(BJ)'s unscaled harmonic vibrations. The entropy of modes under about 100 cm⁻¹ is damped by Grimme's formula. Only one conformer counts, so entropies and free energies of floppy molecules are rough. All the methods share these terms, and the spin–orbit shift.", "charges_and_bond_orders": "Intrinsic charges and spin populations come from the DFT code's own form of intrinsic atomic orbitals, and bond orders are Wiberg–Mayer indices in similar orbitals.", "spin_orbit_coupling": "Its shift is that of self-consistent two-component PBE0, in a triple-zeta basis with spin–orbit core potentials on heavy atoms. A light degenerate radical has its first-order lowering instead, and a free F, Cl or Br atom has its hydride's shift plus that lowering (an atom's from the DFT code's built-in PBE atom)."}, "check_against_measurements": "This reaction counts as unchecked, as the check had too few cases like it. On 30 measured exchange enthalpies (nearly all the mean, per ligand, of replacing all of a centre's halides, methyls or hydrides with HF or water), ωB97M-V is off by a mean of 5 kJ/mol (11%), and passes the marks that were set beforehand.", "check_of_the_search": "Of 139 random reactions that were searched again, with 2.5 times the effort and other random starts, 0 of 263 species and 2 of 32 saddles came out over 4 kJ/mol lower. The largest fall in a barrier was 41 kJ/mol (13%). The reaction enthalpies moved by a mean of 0.1 kJ/mol (0.04%). That leaves out 1 whose repeat hadn't ended.", "products_less_reactants": {"enthalpy_at_298_K_kJ_per_mol": {"ωB97M-V": 49.7, "PBE0-D3(BJ)": 46.7, "r²SCAN-D4": 51.8, "ωB97M(2)": 52.1, "CCSD(T)": 53.4}, "agreement": "The 5 values agree on its sign. They span 7 kJ/mol, or 14% of ωB97M-V's.", "its_parts_kJ_per_mol": {"ωB97M-V electronic energy": 50.2, "spin–orbit shift": 0.0, "PBE0-D3(BJ) zero-point energy": 2.9, "heating to 298 K": -3.4}, "PBE0-D3(BJ)_entropy_at_298_K_J_per_mol_K": 29, "ωB97M-V_Gibbs_energy_at_1_bar_kJ_per_mol": {"298 K": 41, "500 K": 33, "700 K": 24}, "D3(BJ)_dispersion's_part_of_PBE0's_value_kJ_per_mol": 5.0}, "barrier": {"path": "One step, in the reactant's spin, in which one molecule of the co-reactant binds to the centre, and passes a hydrogen to the leaving ligand's donor atom. No other mechanism was searched, and one may be faster. Any complex of the two reactants isn't calculated here. Where a Lewis acid meets a base such as NH3 or H2O, the barrier from their complex can be higher by 100 kJ/mol or more.", "search": "It's the lowest found in 48 tries with the learned potential OrbMol-v2, refined in PBE0-D3(BJ). Only the potential's own saddle, which lies close by, was followed downhill to both sides.", "check_against_measurements": "This kind of step is unchecked, as the check had no such case. A check on 9 measured activation energies (of β-hydride elimination from alkyls of B, Al and Ga, and of the decay of SiH4, Si2H6 and GeH4) missed its marks, as only 5 gave a saddle in PBE0. With ωB97M-V added for such saddles, 9 of the same cases give one, and ωB97M-V is off by a mean of 10 kJ/mol (6.3%), and most on Si2H6, whose saddle lies under its products. Its changes between like molecules are 83% off, and too few are clear for a verdict.", "notes": ["In enthalpy the saddle lies below the separate products, so parting those takes more than this barrier."], "from_the_separate_reactants_to_the_saddle_without_tunnelling": {"enthalpy_at_298_K_kJ_per_mol": {"ωB97M-V": 12.3, "PBE0-D3(BJ)": 8.9, "r²SCAN-D4": 7.8, "ωB97M(2)": 12.9}, "agreement": "The 4 values agree on its sign. They span 5 kJ/mol, or 42% of ωB97M-V's.", "its_parts_kJ_per_mol": {"ωB97M-V electronic energy": 18.6, "spin–orbit shift": 0.4, "PBE0-D3(BJ) zero-point energy": -1.6, "heating to 298 K": -5.1}, "PBE0-D3(BJ)_entropy_at_298_K_J_per_mol_K": -162, "ωB97M-V_Gibbs_energy_at_1_bar_kJ_per_mol": {"298 K": 60, "500 K": 93, "700 K": 125}, "D3(BJ)_dispersion's_part_of_PBE0's_value_kJ_per_mol": -16.8}, "saddle_in_PBE0-D3(BJ)": {"imaginary_wavenumber_cm⁻¹": 832, "breaking": [{"bond": "N–H", "length_Å": 1.375, "order": 0.38}, {"bond": "Ta–O", "length_Å": 2.248, "order": 0.33}], "forming": [{"bond": "O–H", "length_Å": 1.138, "order": 0.46}, {"bond": "Ta–N", "length_Å": 2.194, "order": 0.52}], "moving_hydrogen's_intrinsic_charge_e": 0.34, "centre's_intrinsic_charge_e": 1.81, "atoms_Å": "Ta 0.000 0.000 0.000; C -3.418 -1.801 -0.493; C -2.863 -0.515 -1.064; O -1.466 -0.543 -1.085; H -4.510 -1.781 -0.499; H -3.084 -2.658 -1.080; H -3.079 -1.935 0.535; H -3.226 -0.365 -2.087; H -3.203 0.337 -0.463; C 0.316 -3.817 0.213; C 1.172 -2.723 0.809; O 0.427 -1.548 0.986; H -0.058 -3.516 -0.767; H -0.540 -4.030 0.857; H 0.898 -4.734 0.096; H 2.026 -2.511 0.155; H 1.562 -3.029 1.785; C -2.963 1.865 2.455; C -1.472 1.747 2.226; O -1.186 0.754 1.299; H -3.475 2.136 1.530; H -3.370 0.914 2.803; H -3.178 2.630 3.204; H -0.971 1.512 3.175; H -1.072 2.711 1.881; C 1.439 0.018 -3.649; C 2.124 0.225 -2.317; O 1.367 -0.318 -1.279; H 1.288 -1.045 -3.842; H 0.466 0.510 -3.651; H 2.044 0.435 -4.458; H 3.112 -0.249 -2.317; H 2.269 1.297 -2.137; C -1.657 2.750 -2.611; C -1.156 2.859 -1.190; O -0.046 2.013 -1.000; H -2.526 3.394 -2.764; H -0.879 3.045 -3.316; H -1.946 1.721 -2.831; H -1.958 2.598 -0.489; H -0.857 3.891 -0.974; N 1.380 1.490 0.830; H 0.677 2.171 -0.136; H 2.368 1.372 0.652; H 1.261 1.792 1.786"}}, "rates": {"method": "Transition-state theory for this one path, with no tunnelling or recrossing, for a free precursor molecule in 100 Pa of the co-reactant. It's capped where the step or its reverse would outrun the collisions of hard spheres 5 Å across. Where the two bind by over about 90 kJ/mol, most of the precursor can be held as their complex, and reacts more slowly than this. It's the forward rate alone, in the high-pressure limit, so a small molecule at a reactor's pressure can be far slower, and a surface far faster. The rates aren't checked against measurements, and an error of 10 kJ/mol changes one 8-fold at 300 °C. The methods share their entropies, whose error can be tenfold too, and isn't in the spread.", "200 °C": {"log10_of_the_rate_per_s": {"ωB97M-V": 0.2, "PBE0-D3(BJ)": 0.5, "r²SCAN-D4": 0.7, "ωB97M(2)": 0.1}, "spread_across_methods_in_powers_of_ten": 0.6, "in_ωB97M-V": {"set_by": "the saddle", "ΔH_kJ_per_mol": 13, "log10_of_the_prefactor_of_exp(−ΔH/RT)_per_s": 1.6}}, "300 °C": {"log10_of_the_rate_per_s": {"ωB97M-V": 0.5, "PBE0-D3(BJ)": 0.8, "r²SCAN-D4": 0.9, "ωB97M(2)": 0.4}, "spread_across_methods_in_powers_of_ten": 0.5, "in_ωB97M-V": {"set_by": "the saddle", "ΔH_kJ_per_mol": 13, "log10_of_the_prefactor_of_exp(−ΔH/RT)_per_s": 1.7}}, "400 °C": {"log10_of_the_rate_per_s": {"ωB97M-V": 0.8, "PBE0-D3(BJ)": 1.0, "r²SCAN-D4": 1.1, "ωB97M(2)": 0.7}, "spread_across_methods_in_powers_of_ten": 0.4, "in_ωB97M-V": {"set_by": "the saddle", "ΔH_kJ_per_mol": 14, "log10_of_the_prefactor_of_exp(−ΔH/RT)_per_s": 1.9}}}, "species": [{"species": "Ta(OEt)5", "name": "pentaethoxotantalum", "formula": "C10H25O5Ta", "spin": "singlet", "starts_relaxed": {"by the learned potential": 56, "by DFT, until clearly higher": 2}, "in_PBE0-D3(BJ)": {"bonds_to_the_centre": [{"ligand": "OEt", "count": 4, "distances_Å": {"Ta–O": 1.912}, "bond_order": 0.9, "relaxed_force_constant_N_per_m": 333, "ligand's_intrinsic_charge_e": -0.38}, {"ligand": "OEt", "count": 1, "distances_Å": {"Ta–O": 1.892}, "bond_order": 0.94, "relaxed_force_constant_N_per_m": 379, "ligand's_intrinsic_charge_e": -0.35}], "angles_degrees": {"O–Ta–O": [86, 87, 90, 91, 92, 95, 119, 122, 173]}, "centre's_charge_e": {"intrinsic": 1.83, "Bader": 3.01}, "dipole_moment_D": 1.16, "highest_filled_level_eV": -7.57, "orbital_gap_eV": 7.32, "zero_point_energy_kJ_per_mol": 924.0, "entropy_at_298_K_J_per_mol_K": 685, "strongest_harmonic_infrared_bands_[cm⁻¹,km/mol]": [[570, 363], [1106, 243], [1143, 671], [1175, 997], [3126, 249]], "atoms_Å": "Ta 0.000 0.000 0.000; C -3.461 -1.423 0.446; C -2.456 -1.678 -0.654; O -1.619 -0.565 -0.845; H -4.126 -2.281 0.567; H -2.953 -1.248 1.397; H -4.068 -0.545 0.217; H -1.851 -2.560 -0.418; H -2.972 -1.873 -1.600; C 1.082 -3.160 2.527; C -0.114 -2.308 2.164; O 0.096 -1.640 0.961; H 1.972 -2.538 2.639; H 1.277 -3.900 1.750; H 0.904 -3.684 3.469; H -0.306 -1.566 2.950; H -1.010 -2.937 2.079; C -1.713 2.417 2.397; C -0.246 2.201 2.104; O -0.003 0.878 1.699; H -2.312 2.247 1.500; H -2.056 1.730 3.172; H -1.891 3.440 2.739; H 0.352 2.391 3.002; H 0.091 2.895 1.326; C 1.859 -0.206 -3.310; C 2.291 0.387 -1.990; O 1.639 -0.241 -0.913; H 2.072 -1.276 -3.341; H 0.786 -0.065 -3.459; H 2.386 0.276 -4.136; H 3.368 0.259 -1.846; H 2.071 1.461 -1.967; C -0.738 3.084 -2.757; C -1.263 2.503 -1.462; O -0.311 1.687 -0.857; H -1.489 3.729 -3.219; H 0.160 3.677 -2.576; H -0.489 2.288 -3.460; H -2.167 1.909 -1.651; H -1.538 3.313 -0.775"}}, {"species": "NH3", "name": "ammonia", "formula": "H3N", "smiles": "N", "spin": "singlet"}, {"species": "Ta(NH2)(OEt)4", "name": "amidotetraethoxotantalum", "formula": "C8H22NO4Ta", "spin": "singlet", "starts_relaxed": {"by the learned potential": 48, "by DFT, until clearly higher": 2}, "in_PBE0-D3(BJ)": {"bonds_to_the_centre": [{"ligand": "NH2", "count": 1, "distances_Å": {"Ta–N": 1.996}, "bond_order": 0.97, "relaxed_force_constant_N_per_m": 339, "ligand's_intrinsic_charge_e": -0.35}, {"ligand": "OEt", "count": 2, "distances_Å": {"Ta–O": 1.894}, "bond_order": 0.93, "relaxed_force_constant_N_per_m": 372, "ligand's_intrinsic_charge_e": -0.36}, {"ligand": "OEt", "count": 1, "distances_Å": {"Ta–O": 1.907}, "bond_order": 0.9, "relaxed_force_constant_N_per_m": 345, "ligand's_intrinsic_charge_e": -0.38}, {"ligand": "OEt", "count": 1, "distances_Å": {"Ta–O": 1.918}, "bond_order": 0.89, "relaxed_force_constant_N_per_m": 327, "ligand's_intrinsic_charge_e": -0.37}], "angles_degrees": {"N–Ta–O": [83, 85, 122], "O–Ta–O": [90, 92, 93, 96, 117, 168]}, "centre's_charge_e": {"intrinsic": 1.78, "Bader": 2.97}, "dipole_moment_D": 2.06, "highest_filled_level_eV": -7.09, "orbital_gap_eV": 6.77, "zero_point_energy_kJ_per_mol": 807.0, "entropy_at_298_K_J_per_mol_K": 636, "strongest_harmonic_infrared_bands_[cm⁻¹,km/mol]": [[533, 176], [1151, 357], [1175, 296], [1190, 725], [3126, 173]], "atoms_Å": "Ta 0.000 0.000 0.000; N -1.915 0.510 0.240; H -2.308 0.834 1.109; H -2.612 0.518 -0.487; C 0.894 3.230 -1.904; C 1.627 1.914 -1.782; O 1.292 1.253 -0.590; H 1.177 3.739 -2.828; H 1.130 3.882 -1.062; H -0.185 3.066 -1.919; H 2.709 2.079 -1.781; H 1.387 1.266 -2.633; C -0.848 -3.674 -0.263; C 0.465 -2.977 -0.539; O 0.588 -1.801 0.216; H -0.938 -3.915 0.798; H -0.920 -4.600 -0.836; H -1.687 -3.031 -0.539; H 0.549 -2.740 -1.607; H 1.304 -3.631 -0.279; C -0.654 -1.032 3.603; C -0.357 0.375 3.131; O 0.167 0.384 1.844; H -1.043 -1.019 4.624; H -1.395 -1.505 2.955; H 0.251 -1.640 3.581; H 0.361 0.860 3.802; H -1.271 0.984 3.157; C -1.741 0.575 -3.652; C -1.574 -0.600 -2.712; O -0.554 -0.380 -1.796; H -0.818 0.757 -4.204; H -2.540 0.381 -4.371; H -1.990 1.481 -3.096; H -1.349 -1.508 -3.285; H -2.518 -0.794 -2.182"}}, {"species": "EtOH", "name": "ethanol", "formula": "C2H6O", "smiles": "CCO", "spin": "singlet"}], "run_times": ["search over shapes, conformers and spins, with the learned potential OrbMol-v2, 4 runs (4 to 41 atoms): 11 to 903 s each on 4 vCPUs (AMD EPYC).", "PBE0-D3(BJ) relaxations and vibrations, in the DFT code, 2 runs (36 to 41 atoms): 757 to 1,079 s each on 16 vCPUs (AMD EPYC).", "single points in four functionals, with PBE0's charges and bond orders, in the DFT code, 2 runs (36 to 41 atoms): 231 to 332 s each on 16 vCPUs (AMD EPYC).", "PBE0-D3(BJ) relaxations and vibrations, in the DFT code, 2 runs (4 to 9 atoms): 7 to 13 s each on 4 vCPUs (AMD EPYC).", "single points in four functionals, with PBE0's charges and bond orders, in the DFT code, 2 runs (4 to 9 atoms): 15 to 28 s each on 4 vCPUs (AMD EPYC).", "PBE0 single points without and with spin–orbit coupling, in the DFT code, 3 runs (36 to 45 atoms): 17 to 54 s each on 16 vCPUs (AMD EPYC).", "CCSD(T) in a triple-zeta basis, and MP2 in a quadruple-zeta one, in the DFT code, 2 runs (36 to 41 atoms): 91 to 208 s each on one H200.", "PBE0 single points without and with spin–orbit coupling, in the DFT code, 2 runs (4 to 9 atoms): 3 to 4 s each on 4 vCPUs (AMD EPYC).", "CCSD(T) in a triple-zeta basis, and MP2 in a quadruple-zeta one, in the DFT code (4 atoms): 3 s on 4 vCPUs (AMD EPYC).", "CCSD(T) in a triple-zeta basis, and MP2 in a quadruple-zeta one, in the DFT code (9 atoms): 7 s on 8 vCPUs (AMD EPYC).", "search for the saddle point, with the learned potential OrbMol-v2 (45 atoms): 1,275 s on 4 vCPUs (Intel Xeon).", "PBE0-D3(BJ) saddle search and vibrations, in the DFT code (45 atoms): 372 s on 32 vCPUs (AMD EPYC).", "single points in four functionals, with PBE0's charges and bond orders, in the DFT code (45 atoms): 317 s on 32 vCPUs (AMD EPYC)."]}